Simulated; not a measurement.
{"formula": "NiPd4Ag", "space_group": "P4/mmm", "property": "Bader charges", "method": {"name": "r²SCAN, with Bader's analysis of the density", "program": "our DFT code", "known_error": "In our tests on over 100 crystals, our DFT code's and VASP's mean charges of an element differed by 0.01 e in the median, and by about 0.3 e at most, in perchlorates, where our DFT code's match a calculation with all the electrons."}, "notes": ["Sites are numbered by element in the order of the structure's list, and are given only where an element's atoms differ by 0.05 e or more.", "A Bader charge is not an oxidation state: in a salt it's usually smaller, and in an alloy it also counts how the atoms share the space.", "Our own script averages the atoms' charges, and gives any maximum of the density on a bond between two like atoms of a non-metal or metalloid to those atoms.", "Electrons between the atoms, as in an electride, count as an atom's unless the density has a maximum there.", "The remaining notes are on the crystal's structure and ground state.", "r²SCAN can give a metal moments that are too large, or that the real one lacks, and can choose the wrong order."], "caution": "The crystal's structure or ground state is in some doubt; see the notes after the results.", "values": {"mean_charges_e": {"Ni": 0.36, "Pd": -0.12, "Ag": 0.13}, "charges_of_unlike_sites_e": {"Pd1": -0.09, "Pd2": -0.15}, "mean_basin_volumes_Å3": {"Ni": 10.5, "Pd": 15.5, "Ag": 15.4}}, "structure": {"cell": {"a": 2.775, "c": 11.398}, "sites": [["Ni", "1a", 0, 0, 0], ["Pd", "2g", 0, 0, 0.3192], ["Pd", "2h", 0.5, 0.5, 0.1454], ["Ag", "1d", 0.5, 0.5, 0.5]], "relaxed_in": "r²SCAN", "starting_structure": "a calculated one from the Alexandria database"}, "ground_state": {"method": "r²SCAN", "program": "our DFT code", "energy_above_hull_meV_per_atom": 6, "magnetic_order": "ferromagnetic", "kind_of_order_is_decided_in_this_method": false}, "notes_on_the_results": {"notes": ["The remaining notes are on the crystal's structure and ground state.", "The magnetic order is undecided, since the lowest states are too close to rank with confidence."]}, "run_times": {"this_property": ["Our DFT code, r²SCAN single point with Bader charges (6 atoms, 1,296 k-points, spin-polarised): 75 s on 4 vCPUs (AMD EPYC)."]}}